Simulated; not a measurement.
{"formula": "Pa", "space_group": "I4/mmm", "property": "orbital make-up of the electronic states", "method": {"name": "r²SCAN, with Löwdin's projections of the states", "program": "our DFT code", "known_error": "In our tests on 61 crystals, our DFT code and VASP agreed within 0.05 eV on a centre and 1 point on a share nine times in ten, but another choice of orbitals often changes a share by 10 to 60% of itself, and typically moves a centre by 0.1 eV, or by 0.3 for an early metal's d and 0.7 for a metal's p."}, "notes": ["Our DFT code projects the states on free atoms' orbitals, made orthogonal by Löwdin's method, and our own script averages over energy, so counts and shares are approximate.", "A shell's centre is the mean energy of the middle 80% of its filled states, over all its element's atoms, and its marks are the means around their 10% and 90% points. Its count includes its share of the bonds, so a formally empty shell has one too.", "Energies are from the Fermi level, and states are counted down to −12 eV, or −17 for Pa 6d. A shell may have gaps between its marks, so its centre is a mean and needn't be a level. Weight in a distant band can pull a mark far out, and the centre too.", "In reality the 5f states of Pa are much changed by spin–orbit coupling and by correlation, which are left out, so their figures are only a rough guide.", "Densities of states are of both spins, and are converged to about 5%, except beside narrow peaks and in dips. Those at the Fermi level are averaged over about 0.1 eV, so beside a steep edge they take in its tail.", "The rest of the states lies in shells that aren't named, such as most elements' outer s, or in no orbital, as between the atoms. Most metals' empty p shells aren't projected on, so their neighbours' counts and shares take in part of that weight.", "The d shell of Pa is wide enough to take in part of the neighbours' states, so its weight in the filled states and at the Fermi level can be too high.", "The remaining notes are on the crystal's structure and ground state.", "DFT can miss strong correlation in the 5f bands of protactinium, so the real states at the Fermi level may be quite different."], "values": {"filled_shells": {"Pa 6d": {"electrons_per_atom": 2.8, "centre_eV": -1.84, "lower_mark_eV": -3.1, "upper_mark_eV": -0.5}, "Pa 5f": {"electrons_per_atom": 1.6, "centre_eV": -0.91, "lower_mark_eV": -2.2, "upper_mark_eV": -0.1}}, "states_at_the_fermi_level_per_eV_per_atom": 2.16, "mean_states_per_eV_per_atom_in_ranges_from_the_fermi_level": {"−1.5 to 0 eV": 1.72, "−0.3 to 0 eV": 1.84, "0 to 0.3 eV": 2.4, "0 to 1.5 eV": 3.22}, "shares_at_the_fermi_level_percent": {"Pa 5f": 69, "Pa 6d": 25, "the rest": 6}, "states_at_the_fermi_level_per_eV_per_atom_of_its_element": {"Pa 6d": 0.53, "Pa 5f": 1.49}}, "structure": {"cell": {"a": 3.927, "c": 3.175}, "sites": [["Pa", "2a", 0, 0, 0]], "relaxed_in": "r²SCAN", "starting_structure": "a measured one from the Crystallography Open Database"}, "ground_state": {"method": "r²SCAN", "program": "our DFT code", "energy_above_hull_meV_per_atom": 0, "magnetic_order": "none"}, "notes_on_the_results": {"notes": ["Within 1.5 eV of the Fermi level the density of states, per eV and atom and averaged over about 0.1 eV, is highest (5.49) at +1.25 eV. It stays above half of that from +0.63 to +1.38 eV. Within 1.5 eV of the Fermi level it is lowest (1.31) at −0.50 eV."]}, "run_times": {"this_property": ["Our DFT code, r²SCAN single point with density of states (1 atom, 14×14×14 k-mesh, 26×26×26 k-mesh for the density of states): 11 s on 4 vCPUs (AMD EPYC)."]}}